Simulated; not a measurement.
{"formula": "YScO3", "space_group": "Pnma", "property": "point defect", "of": {"defect": "Zr on Sc's site"}, "method": {"name": "HSE06 supercell at one k-point, with the atoms held where r²SCAN left them after a search in PBEsol, and corrected for its size", "program": "VASP 6.6.1, with our DFT code for the band gap and the permittivities, and pydefect 0.10.1 for the correction", "known_error": "Twenty donors' levels were 0.13 eV from measured ones on average, but the eight deeper than 0.1 eV were 0.3 off and the worst 1.2."}, "notes": ["Charges from +1 to −3 were calculated, in a supercell of 80 atoms whose images lie 10.8 Å apart. There, at one mean-value k-point, away from Γ, VASP relaxed 18 defect structures with PBEsol, and then, with r²SCAN, the best at each charge that the defect held. A relaxation stops, often at its first step in the second functional, once it is predicted to gain under 4 meV more in the first or 8 meV in the second, and that gain is counted. One that runs out of steps may have up to 50 meV left. The size correction (after Kumagai and Oba) uses a static permittivity of 21 to 34 by axis.", "Only the nearest neighbours are listed, so longer bonds may be left out.", "The remaining notes are on the crystal's structure and ground state.", "The gap in r²SCAN is typically 20 to 30% too narrow, by our tests."], "caution": "Some of these results are doubtful; see the notes after them.", "values": {"host_band_gap_eV": 6.33, "stable_charges": [1, 0, -2, -3], "transition_levels": [{"charges": "+1/0", "above_valence_band_eV": 5.5, "below_conduction_band_eV": 0.83}, {"charges": "0/-2", "above_valence_band_eV": 5.52, "below_conduction_band_eV": 0.81}, {"charges": "-2/-3", "above_valence_band_eV": 6.32, "below_conduction_band_eV": 0.01}]}, "structure": {"cell": {"a": 5.712, "b": 7.911, "c": 5.421}, "sites": [["Y", "4c", 0.0631, 0.25, 0.4803], ["Sc", "4a", 0, 0, 0], ["O", "4c", 0.4433, 0.25, 0.6292], ["O", "8d", 0.1939, 0.5677, 0.691]], "relaxed_in": "r²SCAN", "starting_structure": "a calculated one from the Materials Project"}, "ground_state": {"method": "r²SCAN", "program": "our DFT code", "energy_above_hull_meV_per_atom": 15, "magnetic_order": "none"}, "notes_on_the_results": {"notes": ["VASP then ran HSE06 on five of the defect's structures and on the perfect cell, with the atoms held. Those are the states that were stable in r²SCAN or might become so, and the hybrid hasn't tested any other charge. The valence-band top is the perfect cell's highest level, moved by r²SCAN's step from its k-point to the true top, and the gap of 6.3 eV is HSE06's by our DFT code.", "As the Fermi level rises through the gap, the defect's charge goes from +1 to 0, then −2, then −3. (+1/0) lies 5.50 eV above the valence-band top and 0.83 eV below the conduction-band bottom. (0/−2) lies 5.52 eV above the valence-band top and 0.81 eV below the conduction-band bottom. It takes more than one electron at once (negative U), and there the charge −1 lies 0.19 eV higher. (−2/−3) lies 6.32 eV above the valence-band top and 0.01 eV below the conduction-band bottom.", "Counting from the valence-band top, the study from r²SCAN's energies, in the same gap, has (+1/−2) at 5.42 eV; (−2/−3) at 6.10 eV.", "At a charge of +1, it has 6 O at 2.07 to 2.11 Å, where Sc had 6 O at 2.08 to 2.12 Å. At a charge of 0, with one unpaired electron and 66% of the atoms' spin on one Zr, it has 6 O at 2.12 to 2.15 Å, where Sc had 6 O at 2.08 to 2.12 Å. At a charge of −2, with one unpaired electron and 81% of the atoms' spin on one Zr and one Y, it has 6 O at 2.16 to 2.34 Å, where Sc had 6 O at 2.08 to 2.12 Å, and lies 0.3 Å off the site, and one O atom has moved 1.0 Å off its site. At a charge of −3, it has 6 O at 2.12 to 2.41 Å, where Sc had 6 O at 2.08 to 2.12 Å, and lies 0.4 Å off the site, and one O atom has moved 0.7 Å off its site.", "Where Zr has a partly filled d or f shell, its levels are less sure, since its structures and spins are r²SCAN's, and a hybrid too can misplace such a shell. That near the conduction-band bottom, and at so high a charge, (−2/−3) may not lie in the gap at all, given the error of the correction for the cell's size.", "In the study in r²SCAN, the last electron at a charge of −3 is bound hardly more deeply, if at all, than one that traps itself in the perfect crystal, which gains 0.47 eV with its self-interaction avoided. So it may belong or pass to the host, and that charge may not be stable. HSE06 often makes so wide a gap too narrow, by a few tenths of an eV or, in the widest, by over 2 eV, so levels may lie further from one edge or both than is given, and one just inside the true gap may be missed."]}, "run_times": {"this_property": ["Our DFT code, r²SCAN single point (20 atoms, 36 k-points): 6 s on 4 vCPUs (AMD EPYC).", "Our DFT code, HSE06 single point with band energies (20 atoms, 24 k-points, bands at 1 k-point): 37 s on 16 vCPUs (AMD EPYC).", "Our DFT code, r²SCAN single point with band energies (20 atoms, 90 k-points, bands at 4 k-points): 14 s on 4 vCPUs (AMD EPYC).", "Our DFT code, r²SCAN DFPT Γ-point phonons, permittivity and Born charges with their ground state (20 atoms, 36 k-points, further k-points of its own for the field's response): 38 s on 16 vCPUs (AMD EPYC).", "pydefect, finite-size charge corrections, 23 runs: 1 to 5 s each on 4 vCPUs (AMD EPYC), summing to 52 s.", "Its runs, timed or not, include those on the perfect crystal, and the semilocal search for the defect's structures."]}}